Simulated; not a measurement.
{"formula": "AgAlS2", "space_group": "I-42d", "property": "relaxed structure and ground state", "method": {"name": "AM05", "program": "VASP 6.6.1", "in_general": "The crystal is relaxed with density functional theory in VASP, a plane-wave PAW code, using AM05, a GGA functional, with spin. DFT starts from a learned potential's guess (PET-MAD or PET-OMat) where that lies near the starting structure, and from the starting structure too where the guess goes far. A few collinear magnetic orders are tried wherever a moment survives, and the relaxation keeps the starting symmetry unless such an order lowers it. All this is at 0 K, for perfectly ordered crystals, without zero-point energy, spin–orbit coupling, a Hubbard U or long-range dispersion forces. VASP gives the energies, forces and stresses, and our own optimiser moves the atoms and the cell, with the stress corrected for the finite cutoff."}, "structure": {"cell": {"a": 5.641, "c": 10.486}, "sites": [["Ag", "4a", 0, 0, 0], ["Al", "4b", 0, 0, 0.5], ["S", "8d", 0.2881, 0.25, 0.125]], "relaxed_in": "AM05", "starting_structure": "a measured one from the Crystallography Open Database", "before_relaxation": {"space_group": "I-42d", "cell": {"a": 5.695, "c": 10.26}, "sites": [["Ag", "4a", 0, 0, 0], ["Al", "4b", 0, 0, 0.5], ["S", "8d", 0.3, 0.25, 0.125]]}}, "values": {"volume_Å3_per_atom": 20.86, "density_g_per_cm3": 3.96, "band_gap_eV": 1.91, "least_direct_gap_eV": 1.91, "magnetic_order": "none"}, "measured": ["Measured at an unlisted temperature: a = 5.695 Å and c = 10.260 Å (Hahn et al., Zeitschrift für anorganische und allgemeine Chemie, 1953; COD 1509153). The relaxed volume is 0.3% larger. In the measured cell, the relaxed fractional coordinates put every atom within 0.07 Å of its measured place."], "notes_on_the_results": {"notes": ["Relaxed AgAlS₂: space group I-42d, 8 atoms in the primitive cell, 20.86 Å³ per atom, 3.96 g/cm³", "Neighbours: Ag has 4 S at 2.52 Å [AgS₄ tetrahedron, angles 106 to 117°]. Al has 4 S at 2.27 Å [AlS₄ tetrahedron]. S has 2 Al at 2.27 Å (116° apart) and 2 Ag at 2.52 Å. The shortest Ag–Ag distance is 3.85 Å, Ag–Al 3.85 Å and Al–Al 3.85 Å.", "Elemental S couldn't be calculated in AM05, so there is no formation energy.", "Magnetism: no moments survive from a start with parallel spins.", "Band gap (AM05): 1.91 eV, direct, at Γ."]}, "run_times": {"this_calculation": ["VASP, AM05 single point, 2 runs (8 atoms): 32 s (32 k-points, spin-polarised, light settings) and 38 s (147 k-points) on 16 vCPUs (Intel Xeon).", "The learned potential PET-OMat, finite-difference Hessian to precondition DFT's relaxation (8 atoms): 6 s on 4 vCPUs (Intel Xeon).", "VASP, AM05 relaxation (8 atoms, 32 k-points, 4 steps): 63 s on 16 vCPUs (AMD EPYC).", "VASP, AM05 single point with band energies (8 atoms, 75 k-points, bands at 64 k-points): 36 s on 16 vCPUs (Intel Xeon).", "Together these used 45 vCPU-minutes."]}}